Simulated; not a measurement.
{"formula": "CsRb3Np2S6", "space_group": "C2/m", "property": "Bader charges", "method": {"name": "r²SCAN+rVV10, with Bader's analysis of the density", "program": "our DFT code", "known_error": "In our tests on over 100 crystals, our DFT code's and VASP's mean charges of an element differed by 0.01 e in the median, and by about 0.3 e at most, in perchlorates, where our DFT code's match a calculation with all the electrons."}, "notes": ["Sites are numbered by element in the order of the structure's list, and are given only where an element's atoms differ by 0.05 e or more.", "A Bader charge is not an oxidation state: in a salt it's usually smaller, and in an alloy it also counts how the atoms share the space.", "Our own script averages the atoms' charges, and gives any maximum of the density on a bond between two like atoms of a non-metal or metalloid to those atoms.", "The values leave out spin–orbit coupling.", "The remaining notes are on the crystal's structure and ground state.", "A partly filled 5f shell has several states in r²SCAN, and a calculation can end in one that is up to 0.1 eV per atom above the lowest, with another gap and another ranking of the magnetic orders.", "The ground state's moments on neptunium are the spins alone, without the orbital moments that spin–orbit coupling brings. The real moments on neptunium, and their order, may be quite different, or they may vanish.", "r²SCAN puts the filled 5f levels of neptunium too high and the empty ones too low, so the real gap may be much wider than r²SCAN's.", "With spin–orbit coupling a gap in r²SCAN+rVV10 is usually too narrow, so it needn't be nearer the real one than the gap without.", "r²SCAN+rVV10 can choose the wrong magnetic order, or give one to a crystal that really has none."], "values": {"mean_charges_e": {"Cs": 0.76, "Rb": 0.81, "Np": 2.05, "S": -1.21}, "charges_of_unlike_sites_e": {"S1": -1.25, "S2": -1.21, "S3": -1.18}, "mean_basin_volumes_Å3": {"Cs": 35.3, "Rb": 29.3, "Np": 20.0, "S": 34.0}}, "structure": {"cell": {"a": 19.477, "b": 4.197, "c": 9.259, "beta": 103.68}, "sites": [["Cs", "2a", 0, 0, 0], ["Rb", "2c", 0, 0, 0.5], ["Rb", "4i", 0.3471, 0, 0.1623], ["Np", "4i", 0.3265, 0, 0.6584], ["S", "4i", 0.1802, 0, 0.1523], ["S", "4i", 0.181, 0, 0.5507], ["S", "4i", 0.4603, 0, 0.7172]], "relaxed_in": "r²SCAN+rVV10", "starting_structure": "a calculated one from the Alexandria database"}, "ground_state": {"method": "r²SCAN+rVV10", "program": "our DFT code", "energy_above_hull_meV_per_atom": 44, "magnetic_order": "antiferromagnetic"}, "run_times": {"this_property": ["Our DFT code, r²SCAN+rVV10 single point with Bader charges (24 atoms, 60 k-points, spin-polarised): 20 min on 16 vCPUs (Intel Xeon)."]}}